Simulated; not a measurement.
{"title": "Infrared bands before and after a step. Next cycle's ligand exchange, on α-cristobalite SiO₂(101) with 4.9 single silanols per nm²: first HfCl₄ binds at O–H and loses Cl as HCl; then H₂O replaces the grafted group's Cl with OH, releasing HCl (three times); and in this step SiCl₄ binds at the grafted group's O–H and loses Cl as HCl", "sort": "next cycle's ligand exchange", "process": "Steps of this sort occur in a precursor's half-cycle of atomic layer deposition. These molecules and this surface are one of many combinations that were calculated for comparison, and need not be a working process.", "equation": "Hf–O–H* + SiCl₄ → Hf–O–SiCl₃* + HCl", "notation": "A star marks what is bound to the surface. The atoms before a grafted atom count the surface's hydrogens that its ligands have taken, and it may be bonded to more.", "surface": "α-cristobalite SiO₂(101) with 4.9 single silanols per nm², carrying the product of O–H* + HfCl₄ → O–HfCl₃* + HCl, and then of O–HfCl₃* + H₂O → O–HfCl₂(OH)* + HCl, and then of O–HfCl₂(OH)* + H₂O → O–HfCl(OH)₂* + HCl, and then of O–HfCl(OH)₂* + H₂O → O–Hf(OH)₃* + HCl. Its Hf atom is bonded to one O and one OH of the face's own", "molecules": ["HfCl₄, hafnium tetrachloride", "H₂O, water", "SiCl₄, silicon tetrachloride", "HCl, hydrogen chloride"], "series": [{"series": "on α-cristobalite SiO₂(101) with 4.9 single silanols per nm²: first HfCl₄ binds at O–H and loses Cl as HCl; then H₂O replaces the grafted group's Cl with OH, releasing HCl (three times); and in this step MCl₄ binds at the grafted group's O–H and loses Cl as HCl", "what_changes": "the central atom M", "here": "Si"}, {"series": "on α-cristobalite SiO₂(101) with 4.9 single silanols per nm², at a grafted M–OH: SiCl₄ binds at O–H and loses Cl as HCl", "what_changes": "the hydroxide or amide that is grafted beneath", "here": "Hf(OH)₃"}], "method": {"structures": "The slab was cut from the bulk crystal, with two sheets of tetrahedra. Its lowest layers are held at the bulk's places, and their cut bonds are capped with H. Its top was annealed with the learned potential PET-MAD-S 1.6, and r²SCAN+rVV10 then chose among several forms. The cell has r²SCAN+rVV10's own lattice constants. A learned potential (or in a few steps a rule) proposed the step's product, and r²SCAN+rVV10 in our DFT code relaxed it and the surface before the step. Lower forms may exist. The periodic cell is 12.86 by 12.86 Å at 99°, with about 10 Å of vacuum along z. For this record each method relaxed all but the 40 held atoms again, in that same cell, by our quasi-Newton optimiser on VASP's forces, to 0.015 eV/Å unless a doubt says otherwise.", "dft": "Plane-wave PAW DFT in VASP 6.6.1, with a cutoff of 520 eV, the Γ point alone, Gaussian smearing of 0.01 eV, a dipole correction, and no spin unless a note says so. A value is r²SCAN+rVV10's unless it names another method.", "vibrations": "Each method's force constants are from central differences of its forces, at ±0.03 Å, or ±0.015 Å for an H on C, N, O, F or another H. Only the atoms whose positions are listed move: the added and the reacting groups, some other groups whose bond to H the step stretches, shortens or turns, and some of the atoms that hold them. The others are held in place, and atoms that a translation of the slab relates share their constants.", "bands": "A band gathers nearby modes with one assignment, and gives their summed intensity and their mean wavenumber, weighted by the intensities of r²SCAN+rVV10's modes. Another method's modes, and those with every moving H replaced by D, are matched by overlap, and left out where that is poor. Modes under 300 cm⁻¹ aren't given, nor the slab's own, nor most that are dark because like groups move out of phase. A band's coupling is the kinetic energy that the held neighbours would have as free masses, as a share of its own. It's stated from 4%, where the band is less sure, and the band is left out from 8%, or from 30% for a ligand's own motion. Some that are given still lie among the slab's own phonons, and would mix with them.", "assignments": "Our code makes the assignments, by each bond's share of the potential energy and the bends' kinetic energies. Shares are rough for bends, and for bonds in a ring or a bridge, so a name with a share under half is unsure too. “On” lists a group's bonded neighbours, and a dash says nothing of a bond's order. Symmetric and antisymmetric compare a bridge's bonds to like atoms, and otherwise the like bonds of the atom that is named first. A skeletal bend changes the directions of the named atom's bonds to heavy atoms. Its share is scaled down above 1100 cm⁻¹, where such motion is mostly recoil. A group is called hydrogen-bonded if its H points towards a C, N, O or F within 2.2 Å, and weakly so within 2.6 Å. Those limits are 2.3 and 2.9 Å for a heavier chalcogen or halogen, and 1.8 and 2.05 Å for a hydride. A force constant is the Cartesian one between the bond's two atoms, along the bond, and not a valence one.", "intensities": "An intensity is the usual double-harmonic one, per mole of cells, for only the named directions of the field. The normal one is from the slope of the whole cell's dipole, so it includes the slab's screening, and is that for a field in the vacuum. That slope is found from the forces in fields of ±0.1 V/Å in PBEsol, and otherwise from the displacements. The in-plane one sums both directions, from PBEsol's Born charges by perturbation theory, with no dipole correction. These are rough on so few k-points, and what their sum misses zero by is taken off the slab's own heavy atoms. ", "anharmonicity": "“With anharmonicity” is an estimate for stretches of H, which takes each bond as a Morse oscillator whose exponent is from DFT's forces at ±0.06 Å, with one exponent for all of a carbon's H. It's rough for hydrogen-bonded groups."}, "known_errors": ["Against 27 measured bands of groups on oxides and nitrides, mostly as powders or films, r²SCAN+rVV10's wavenumbers (with anharmonicity for stretches of H, and otherwise harmonic) are a median 1.5% off, or 27 cm⁻¹, with 11 too high. 25 are within 6%, and the worst is 9% off. Of 24 differences of 20 cm⁻¹ or more between like bands, 19 have the right sign, and their median error is 60%. 2 more measured bands couldn't be matched with a calculated one. 1 hadn't finished, and couldn't turn the verdict. That missed our marks, which were a median of 2.5%, nine in ten within 6%, four signs in five, and differences to 50%.", "Intensities weren't checked on surfaces. In 21 measured bands of 8 small gases, r²SCAN+rVV10's are a median 18% off, and lie between 0.7 and 1.6 times the measured ones, which are themselves unsure by 10 to 20%.", "The former's intensities of over 10 km/mol changed by a median of under 1% (at most 87%).", "The former's intensities of over 10 km/mol changed by a median 3% (at most 25%).", "Wavenumbers are unscaled, and are for this one structure at rest, with its periodic images moving in phase. Overtones, Fermi resonances, line widths, temperature, other conformers and sites, and coupling to groups that are held are all left out."], "before_the_step": {"moving_atoms": "HfSi₄H₆O₇", "modes_given": "21 of 54", "bands": [{"assignment": "O–H stretch of OH on Hf", "at": "O117", "modes": 1, "harmonic_per_cm": {"r²SCAN+rVV10": 3928, "rev-vdW-DF2": 3804, "PBEsol": 3828}, "with_anharmonicity_per_cm": 3743, "harmonic_with_D_per_cm": 2864, "bond_Å": {"r²SCAN+rVV10": 0.954, "rev-vdW-DF2": 0.964, "PBEsol": 0.964}, "force_constant_eV_per_Å2": 53.3}, {"assignment": "O–H stretch of OH on Hf", "at": "O114", "modes": 1, "harmonic_per_cm": {"r²SCAN+rVV10": 3852, "rev-vdW-DF2": 3728, "PBEsol": 3752}, "with_anharmonicity_per_cm": 3667, "harmonic_with_D_per_cm": 2806, "normal_intensity_km_per_mol": {"r²SCAN+rVV10": 0.3, "rev-vdW-DF2": 0.6, "PBEsol": 0.8}, "bond_Å": {"r²SCAN+rVV10": 0.959, "rev-vdW-DF2": 0.969, "PBEsol": 0.969}, "force_constant_eV_per_Å2": 51.2}, {"assignment": "O–H stretch of OH on Hf", "at": "O111", "modes": 1, "harmonic_per_cm": {"r²SCAN+rVV10": 3807, "rev-vdW-DF2": 3683, "PBEsol": 3709}, "with_anharmonicity_per_cm": 3623, "harmonic_with_D_per_cm": 2771, "bond_Å": {"r²SCAN+rVV10": 0.962, "rev-vdW-DF2": 0.973, "PBEsol": 0.973}, "force_constant_eV_per_Å2": 49.6}, {"assignment": "O–H stretch of OH on Hf and Si", "at": "O104", "modes": 1, "harmonic_per_cm": {"r²SCAN+rVV10": 3693, "rev-vdW-DF2": 3574, "PBEsol": 3541}, "with_anharmonicity_per_cm": 3501, "harmonic_with_D_per_cm": 2688, "bond_Å": {"r²SCAN+rVV10": 0.969, "rev-vdW-DF2": 0.979, "PBEsol": 0.982}, "force_constant_eV_per_Å2": 46.2}, {"assignment": "O–H stretch of hydrogen-bonded OH on Si", "at": "O97 O105", "modes": 2, "harmonic_per_cm": {"r²SCAN+rVV10": 3338, "rev-vdW-DF2": 3206, "PBEsol": 3069}, "range_per_cm": [3331, 3359], "by_field_per_cm": {"normal": 3355, "in_plane": 3336}, "with_anharmonicity_per_cm": 3072, "harmonic_with_D_per_cm": 2438, "bond_Å": {"r²SCAN+rVV10": 0.983, "rev-vdW-DF2": 0.995, "PBEsol": 1.004}, "force_constant_eV_per_Å2": 39.5, "hydrogen_bond": "1.77 Å from H to O"}, {"assignment": "bend of OH on Si", "at": "O105", "modes": 1, "harmonic_per_cm": {"r²SCAN+rVV10": 1087, "rev-vdW-DF2": 1073, "PBEsol": 1106}, "harmonic_with_D_per_cm": 808, "normal_intensity_km_per_mol": {"r²SCAN+rVV10": 34, "rev-vdW-DF2": 25, "PBEsol": 21}}, {"assignment": "Si–O stretch of O on Hf and Si", "at": "O98", "share_percent": 50, "mixed_with": "Hf–O stretch of O on Hf and Si (18%)", "modes": 1, "harmonic_per_cm": {"r²SCAN+rVV10": 1051, "rev-vdW-DF2": 1020, "PBEsol": 1036}, "harmonic_with_D_per_cm": 1046, "normal_intensity_km_per_mol": {"r²SCAN+rVV10": 380, "rev-vdW-DF2": 360, "PBEsol": 180}, "bond_Å": {"r²SCAN+rVV10": 1.608, "rev-vdW-DF2": 1.621, "PBEsol": 1.619}, "force_constant_eV_per_Å2": 26.6}, {"assignment": "bend of OH on Hf and Si", "at": "O104", "share_percent": 36, "mixed_with": "Si–O stretch of OH on Si (21%); bend of OH on Si (18%)", "modes": 2, "harmonic_per_cm": {"r²SCAN+rVV10": 1004, "rev-vdW-DF2": 980, "PBEsol": 972}, "range_per_cm": [996, 1015], "by_field_per_cm": {"normal": 996, "in_plane": 1005}, "normal_intensity_km_per_mol": {"r²SCAN+rVV10": 17, "rev-vdW-DF2": 16, "PBEsol": 230}, "in_plane_intensity_km_per_mol": {"PBEsol": 430}}, {"assignment": "Si–O stretch of OH on Si", "at": "O97 O105", "share_percent": 68, "modes": 2, "harmonic_per_cm": {"r²SCAN+rVV10": 949, "rev-vdW-DF2": 919, "PBEsol": 942}, "range_per_cm": [934, 960], "harmonic_with_D_per_cm": 956, "bond_Å": {"r²SCAN+rVV10": 1.615, "rev-vdW-DF2": 1.629, "PBEsol": 1.623}, "force_constant_eV_per_Å2": 28.1}, {"assignment": "Si–O stretch of OH on Hf and Si", "at": "O104", "share_percent": 47, "mixed_with": "torsion of OH on Si (17%)", "modes": 2, "harmonic_per_cm": {"r²SCAN+rVV10": 843, "rev-vdW-DF2": 821, "PBEsol": 845}, "range_per_cm": [839, 857], "by_field_per_cm": {"normal": 856, "in_plane": 841}, "normal_intensity_km_per_mol": {"r²SCAN+rVV10": 35, "rev-vdW-DF2": 29, "PBEsol": 55}, "in_plane_intensity_km_per_mol": {"PBEsol": 320}, "bond_Å": {"r²SCAN+rVV10": 1.668, "rev-vdW-DF2": 1.682, "PBEsol": 1.679}, "force_constant_eV_per_Å2": 19.9}, {"assignment": "torsion of OH on Si", "at": "O105", "share_percent": 76, "modes": 1, "harmonic_per_cm": {"r²SCAN+rVV10": 813, "rev-vdW-DF2": 798, "PBEsol": 870}, "normal_intensity_km_per_mol": {"r²SCAN+rVV10": 24, "rev-vdW-DF2": 25, "PBEsol": 4.4}, "in_plane_intensity_km_per_mol": {"PBEsol": 77}}, {"assignment": "Hf–O stretch of OH on Hf", "at": "O117", "share_percent": 75, "mixed_with": "motion of the slab's own bonds (16%)", "coupling_percent": 12, "modes": 1, "harmonic_per_cm": {"r²SCAN+rVV10": 702, "rev-vdW-DF2": 685, "PBEsol": 698}, "harmonic_with_D_per_cm": 677, "normal_intensity_km_per_mol": {"r²SCAN+rVV10": 98, "rev-vdW-DF2": 90, "PBEsol": 63}, "in_plane_intensity_km_per_mol": {"PBEsol": 100}, "bond_Å": {"r²SCAN+rVV10": 1.916, "rev-vdW-DF2": 1.925, "PBEsol": 1.915}, "force_constant_eV_per_Å2": 25.1}, {"assignment": "Hf–O stretch of OH on Hf", "at": "O114", "share_percent": 52, "mixed_with": "bend of OH on Hf (31%)", "coupling_percent": 4, "modes": 1, "harmonic_per_cm": {"r²SCAN+rVV10": 616, "rev-vdW-DF2": 609, "PBEsol": 617}, "normal_intensity_km_per_mol": {"r²SCAN+rVV10": 1.0, "rev-vdW-DF2": 1.1, "PBEsol": 1.7}, "in_plane_intensity_km_per_mol": {"PBEsol": 52}, "bond_Å": {"r²SCAN+rVV10": 1.987, "rev-vdW-DF2": 1.998, "PBEsol": 1.993}, "force_constant_eV_per_Å2": 17.2}, {"assignment": "Hf–O stretch of OH on Hf", "at": "O111 O114", "share_percent": 61, "mixed_with": "bend of OH on Hf (17%)", "modes": 2, "harmonic_per_cm": {"r²SCAN+rVV10": 546, "rev-vdW-DF2": 531, "PBEsol": 532}, "range_per_cm": [536, 552], "by_field_per_cm": {"normal": 538, "in_plane": 546}, "bond_Å": {"r²SCAN+rVV10": 2.016, "rev-vdW-DF2": 2.028, "PBEsol": 2.028}, "force_constant_eV_per_Å2": 15.1}, {"assignment": "bend of OH on Hf and Si", "at": "O104", "share_percent": 63, "coupling_percent": 8, "modes": 1, "harmonic_per_cm": {"r²SCAN+rVV10": 521, "rev-vdW-DF2": 499, "PBEsol": 546}}, {"assignment": "torsion of OH on Hf", "at": "O111", "share_percent": 76, "coupling_percent": 14, "modes": 1, "harmonic_per_cm": {"r²SCAN+rVV10": 429, "rev-vdW-DF2": 419, "PBEsol": 419}, "harmonic_with_D_per_cm": 328}], "strongest_left_out_for_their_coupling": ["bend of OH on Hf", "torsion of OH on Hf", "skeletal bend at Hf on five O", "Hf–O stretch of OH on Hf and Si", "Hf–O stretch of O on Hf and Si"], "agreement": "rev-vdW-DF2's wavenumbers lie a mean 2.7% below r²SCAN+rVV10's, and it agrees on the order of 28 of 28 pairs of bands 20 to 200 cm⁻¹ apart. PBEsol's wavenumbers lie a mean 1.0% below r²SCAN+rVV10's, and it agrees on the order of 26 of 28 pairs of bands 20 to 200 cm⁻¹ apart."}, "after_the_step": {"moving_atoms": "HfSi₅H₅O₇Cl₃", "modes_given": "22 of 63", "bands": [{"assignment": "O–H stretch of OH on Hf", "at": "O114", "modes": 1, "harmonic_per_cm": {"r²SCAN+rVV10": 3862, "rev-vdW-DF2": 3735, "PBEsol": 3757}, "with_anharmonicity_per_cm": 3677, "harmonic_with_D_per_cm": 2814, "bond_Å": {"r²SCAN+rVV10": 0.958, "rev-vdW-DF2": 0.969, "PBEsol": 0.969}, "force_constant_eV_per_Å2": 51.4}, {"assignment": "O–H stretch of OH on Hf", "at": "O111", "modes": 1, "harmonic_per_cm": {"r²SCAN+rVV10": 3812, "rev-vdW-DF2": 3688, "PBEsol": 3710}, "with_anharmonicity_per_cm": 3628, "harmonic_with_D_per_cm": 2774, "bond_Å": {"r²SCAN+rVV10": 0.962, "rev-vdW-DF2": 0.972, "PBEsol": 0.972}, "force_constant_eV_per_Å2": 49.8}, {"assignment": "O–H stretch of OH on Hf and Si", "at": "O104", "modes": 1, "harmonic_per_cm": {"r²SCAN+rVV10": 3702, "rev-vdW-DF2": 3583, "PBEsol": 3544}, "with_anharmonicity_per_cm": 3512, "harmonic_with_D_per_cm": 2695, "bond_Å": {"r²SCAN+rVV10": 0.969, "rev-vdW-DF2": 0.979, "PBEsol": 0.982}, "force_constant_eV_per_Å2": 46.5}, {"assignment": "O–H stretch of hydrogen-bonded OH on Si", "at": "O97", "modes": 1, "harmonic_per_cm": {"r²SCAN+rVV10": 3481, "rev-vdW-DF2": 3340, "PBEsol": 3172}, "with_anharmonicity_per_cm": 3236, "harmonic_with_D_per_cm": 2542, "bond_Å": {"r²SCAN+rVV10": 0.976, "rev-vdW-DF2": 0.989, "PBEsol": 0.999}, "force_constant_eV_per_Å2": 42.5, "hydrogen_bond": "1.86 Å from H to O"}, {"assignment": "O–H stretch of hydrogen-bonded OH on Si", "at": "O105", "modes": 1, "harmonic_per_cm": {"r²SCAN+rVV10": 3441, "rev-vdW-DF2": 3302, "PBEsol": 3134}, "with_anharmonicity_per_cm": 3193, "harmonic_with_D_per_cm": 2511, "bond_Å": {"r²SCAN+rVV10": 0.979, "rev-vdW-DF2": 0.991, "PBEsol": 1.002}, "force_constant_eV_per_Å2": 41.4, "hydrogen_bond": "1.83 Å from H to O"}, {"assignment": "Si–O stretch of O on Hf and Si", "at": "O98 O117", "share_percent": 56, "mixed_with": "symmetric Hf–O stretch of O on Hf and Si (20%)", "modes": 1, "harmonic_per_cm": {"r²SCAN+rVV10": 1071, "rev-vdW-DF2": 1036, "PBEsol": 1064}, "harmonic_with_D_per_cm": 1066, "bond_Å": {"r²SCAN+rVV10": 1.607, "rev-vdW-DF2": 1.621, "PBEsol": 1.618}, "force_constant_eV_per_Å2": 27.0}, {"assignment": "bend of OH on Si", "at": "O105", "share_percent": 71, "mixed_with": "Si–O stretch of OH on Si (15%)", "modes": 1, "harmonic_per_cm": {"r²SCAN+rVV10": 1029, "rev-vdW-DF2": 1014, "PBEsol": 1066}}, {"assignment": "bend of OH on Hf and Si", "at": "O104", "share_percent": 78, "modes": 1, "harmonic_per_cm": {"r²SCAN+rVV10": 1018, "rev-vdW-DF2": 989, "PBEsol": 958}}, {"assignment": "Si–O stretch of O on Hf and Si", "at": "O98 O117", "share_percent": 78, "mixed_with": "antisymmetric Hf–O stretch of O on Hf and Si (17%)", "modes": 1, "harmonic_per_cm": {"r²SCAN+rVV10": 999, "rev-vdW-DF2": 965, "PBEsol": 998}, "harmonic_with_D_per_cm": 999, "bond_Å": {"r²SCAN+rVV10": 1.603, "rev-vdW-DF2": 1.617, "PBEsol": 1.611}, "force_constant_eV_per_Å2": 28.5}, {"assignment": "Si–O stretch of OH on Si", "at": "O97 O105", "share_percent": 73, "mixed_with": "motion of the slab's own bonds (17%)", "modes": 2, "harmonic_per_cm": {"r²SCAN+rVV10": 956, "rev-vdW-DF2": 927, "PBEsol": 952}, "range_per_cm": [949, 979], "harmonic_with_D_per_cm": 953, "bond_Å": {"r²SCAN+rVV10": 1.616, "rev-vdW-DF2": 1.63, "PBEsol": 1.623}, "force_constant_eV_per_Å2": 28.0}, {"assignment": "bend of OH on Si", "at": "O97", "share_percent": 54, "mixed_with": "Si–O stretch of OH on Si (21%)", "modes": 1, "harmonic_per_cm": {"r²SCAN+rVV10": 888, "rev-vdW-DF2": 881, "PBEsol": 930}}, {"assignment": "Si–O stretch of OH on Hf and Si", "at": "O104", "modes": 1, "harmonic_per_cm": {"r²SCAN+rVV10": 841, "rev-vdW-DF2": 811, "PBEsol": 815}, "harmonic_with_D_per_cm": 854, "bond_Å": {"r²SCAN+rVV10": 1.672, "rev-vdW-DF2": 1.686, "PBEsol": 1.683}, "force_constant_eV_per_Å2": 19.5}, {"assignment": "torsion of OH on Si", "at": "O97 O105", "share_percent": 60, "mixed_with": "bend of OH on Hf (19%)", "modes": 2, "harmonic_per_cm": {"r²SCAN+rVV10": 780, "rev-vdW-DF2": 768, "PBEsol": 851}, "harmonic_with_D_per_cm": 547}, {"assignment": "Hf–O stretch of OH on Hf", "at": "O114", "share_percent": 67, "modes": 1, "harmonic_per_cm": {"r²SCAN+rVV10": 633, "rev-vdW-DF2": 620, "PBEsol": 624}, "bond_Å": {"r²SCAN+rVV10": 1.972, "rev-vdW-DF2": 1.984, "PBEsol": 1.982}, "force_constant_eV_per_Å2": 19.0}, {"assignment": "antisymmetric Si–Cl stretch of Cl on Si", "at": "Cl120 Cl122 Cl123", "share_percent": 54, "mixed_with": "skeletal bend at Si on three Cl and O (23%)", "modes": 3, "harmonic_per_cm": {"r²SCAN+rVV10": 609, "rev-vdW-DF2": 593, "PBEsol": 612}, "range_per_cm": [595, 624], "by_field_per_cm": {"normal": 621, "in_plane": 603}, "harmonic_with_D_per_cm": 568, "bond_Å": {"r²SCAN+rVV10": 2.032, "rev-vdW-DF2": 2.046, "PBEsol": 2.034}, "force_constant_eV_per_Å2": 15.2}, {"assignment": "Hf–O stretch of O on Hf and Si", "at": "O117", "share_percent": 40, "mixed_with": "symmetric Si–Cl stretch of Cl on Si (30%); skeletal bend at Si on three Cl and O (16%)", "modes": 1, "harmonic_per_cm": {"r²SCAN+rVV10": 573, "rev-vdW-DF2": 552, "PBEsol": 536}, "harmonic_with_D_per_cm": 579, "normal_intensity_km_per_mol": {"r²SCAN+rVV10": 0.5, "rev-vdW-DF2": 0.0, "PBEsol": 0.2}, "bond_Å": {"r²SCAN+rVV10": 1.968, "rev-vdW-DF2": 1.973, "PBEsol": 1.953}, "force_constant_eV_per_Å2": 16.9}, {"assignment": "Hf–O stretch of OH on Hf", "at": "O111", "modes": 1, "harmonic_per_cm": {"r²SCAN+rVV10": 564, "rev-vdW-DF2": 545, "PBEsol": 541}, "harmonic_with_D_per_cm": 538, "normal_intensity_km_per_mol": {"r²SCAN+rVV10": 0.7, "rev-vdW-DF2": 0.5, "PBEsol": 12}, "bond_Å": {"r²SCAN+rVV10": 2.011, "rev-vdW-DF2": 2.023, "PBEsol": 2.033}, "force_constant_eV_per_Å2": 15.5}, {"assignment": "bend of OH on Hf", "at": "O114", "share_percent": 39, "mixed_with": "bend of OH on Hf and Si (23%)", "coupling_percent": 5, "modes": 1, "harmonic_per_cm": {"r²SCAN+rVV10": 511, "rev-vdW-DF2": 501, "PBEsol": 534}}], "strongest_left_out_for_their_coupling": ["bend of OH on Hf and Si", "torsion of OH on Hf", "symmetric Si–Cl stretch of Cl on Si", "Hf–O stretch of OH on Hf and Si", "Hf–O stretch of O on Hf and Si", "skeletal bend at Hf on five O"], "agreement": "rev-vdW-DF2's wavenumbers lie a mean 2.9% below r²SCAN+rVV10's, and it agrees on the order of 36 of 36 pairs of bands 20 to 200 cm⁻¹ apart. PBEsol's wavenumbers lie a mean 1.5% below r²SCAN+rVV10's, and it agrees on the order of 34 of 36 pairs of bands 20 to 200 cm⁻¹ apart."}, "difference_spectrum": {"about": "r²SCAN+rVV10's harmonic spectrum of the moving groups alone, after the step less before, for a field along the normal, with Gaussian lines 20 cm⁻¹ wide at half height. These are its largest peaks above 1150 cm⁻¹ that come from the bands given, each as the km/mol of one line of the same height. A band that only shifts makes a loss beside a gain, though one of the two can be too low or too weak to be listed. Gases aren't included. Nor are any groups that were held, whose intensities can change by as much or more, as an adsorbate screens or turns them.", "peaks": [{"per_cm": 3928, "mostly": "O–H stretch of OH on Hf"}, {"per_cm": 3862, "mostly": "O–H stretch of OH on Hf"}, {"per_cm": 3819, "mostly": "O–H stretch of OH on Hf"}, {"per_cm": 3801, "mostly": "O–H stretch of OH on Hf"}, {"per_cm": 3708, "mostly": "O–H stretch of OH on Hf and Si"}, {"per_cm": 3689, "mostly": "O–H stretch of OH on Hf and Si"}, {"per_cm": 3481, "mostly": "O–H stretch of hydrogen-bonded OH on Si"}, {"per_cm": 3441, "mostly": "O–H stretch of hydrogen-bonded OH on Si"}, {"per_cm": 3359, "mostly": "O–H stretch of hydrogen-bonded OH on Si"}, {"per_cm": 3331, "mostly": "O–H stretch of hydrogen-bonded OH on Si"}], "held_groups": "By PBEsol's forces in fields of ±0.1 V/Å, and with each bond as a local mode, the held bonds' stretches' summed normal intensity goes from 32 to 34 km/mol for 4 O–H."}, "notes": ["In PBEsol's structure after the step, bonds point up to 42° away from their directions in r²SCAN+rVV10's (most of all Si119–Cl122), so the two methods' values are for different conformers."], "run_times": ["r²SCAN+rVV10 relaxation in VASP, after a rough warm-up in PBEsol, 2 runs (118 to 121 atoms): 885 to 2,145 s each on 32 vCPUs (AMD EPYC).", "r²SCAN+rVV10 force constants and dipole derivatives by finite differences in VASP, after a rough warm-up in PBEsol, 16 runs (118 to 121 atoms): 1,263 to 8,062 s each on 32 vCPUs (AMD EPYC, Intel Xeon).", "rev-vdW-DF2 relaxation in VASP, after a rough warm-up in PBEsol, 2 runs (118 to 121 atoms): 2,139 to 2,589 s each on 16 vCPUs (AMD EPYC).", "rev-vdW-DF2 force constants and dipole derivatives by finite differences in VASP, after a rough warm-up in PBEsol, 12 runs (118 to 121 atoms): 1,167 to 11,616 s each on 16 vCPUs (AMD EPYC).", "PBEsol relaxation in VASP, after a rough warm-up in PBEsol, 2 runs (118 to 121 atoms): 1,221 to 3,830 s each on 16 vCPUs (AMD EPYC).", "PBEsol force constants and dipole derivatives by finite differences in VASP, after a rough warm-up in PBEsol, 12 runs (118 to 121 atoms): 648 to 4,977 s each on 16 vCPUs (AMD EPYC, Intel Xeon).", "PBEsol Born charges by perturbation theory in VASP, after a rough warm-up in PBEsol, 2 runs (118 to 121 atoms): 4,568 to 6,245 s each on 16 vCPUs (AMD EPYC, Intel Xeon).", "PBEsol forces in two fields along the normal in VASP, after a rough warm-up in PBEsol, 2 runs (118 to 121 atoms): 444 to 521 s each on 16 vCPUs (AMD EPYC)."]}